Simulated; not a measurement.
{"formula": "Bi2AuSe2", "space_group": "P2_1/m", "property": "plasma frequency and Fermi velocity", "method": {"name": "r²SCAN+rVV10", "program": "The DFT code and BoltzTraP2 26.3.1", "known_error": "In our tests on 28 metals, its plasma frequencies missed the measured ones by 13% in the median and were mostly too high, most of all in the magnets Fe and FeSn, at 1.7 and 2.6 times the measured."}, "notes": ["BoltzTraP2 interpolated the bands from 556 irreducible k-points. The sums over the Fermi surface are at 300 K, without spin–orbit coupling. The plasma frequency is Drude's, unscreened. All electrons are taken to have one mean free path λ, which isn't calculated. Correlations that make electrons heavier are left out."], "caution": "The crystal's structure or ground state is in some doubt; see the notes after the results.", "values": {"plasma_frequency_eV": 2.23, "rms_fermi_velocity_1e5_m_per_s": 5.16, "resistivity_times_mean_free_path_1e-16_ohm_m2": 55.4, "lowest_plasma_frequency_eV": 1.29, "highest_plasma_frequency_eV": 3.36, "resistivity_times_mean_free_path_along_best_axis_1e-16_ohm_m2": 25.1, "resistivity_times_mean_free_path_along_worst_axis_1e-16_ohm_m2": 158}, "structure": {"cell": {"a": 5.807, "b": 4.084, "c": 11.943, "beta": 100.43}, "sites": [["Bi", "2e", 0.1872, 0.25, 0.1303], ["Bi", "2e", 0.2875, 0.25, 0.5901], ["Au", "2e", 0.6622, 0.25, 0.9966], ["Se", "2e", 0.6627, 0.25, 0.2376], ["Se", "2e", 0.7865, 0.25, 0.5983]], "relaxed_in": "r²SCAN+rVV10", "starting_structure": "a calculated one from the Alexandria database"}, "ground_state": {"method": "r²SCAN+rVV10", "program": "dft", "energy_above_hull_meV_per_atom": 108, "magnetic_order": "none"}, "notes_on_the_results": {"notes": ["The plasma frequency is 3.36 eV along b, 1.41 at 3° from c and 1.29 at 3° from the normal to the bc plane, with a root mean square of 2.23. On their own k-mesh, these sums have 0.20 states per eV and atom at the Fermi level.", "The resistivity times λ is 25.1 × 10⁻¹⁶ Ω m² along b, 125 at 8° from c and 158 at 8° from the normal to the bc plane, with a harmonic mean of 55.4.", "The remaining notes are on the crystal's structure and ground state.", "The crystal's relaxation moved far from the starting structure.", "Spin–orbit coupling takes the ground state's density of states at the Fermi level from 0.19 to 0.23 per eV per atom."]}, "run_times": {"this_property": ["r²SCAN+rVV10 single point with band energies, 5 runs (10 atoms, 180 k-points): from 19 s (bands at 222 k-points) to 35 s (bands at 76 k-points) on 16 vCPUs (AMD EPYC), summing to 2.1 min.", "BoltzTraP2, band interpolation and Boltzmann transport, 3 runs (10 atoms, 5 bands): from 4 s (76 irreducible k-points) to 5 s (556 irreducible k-points) on 4 vCPUs (AMD EPYC), summing to 13 s.", "Together these used 35 vCPU-minutes."]}}